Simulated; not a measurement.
{"formula": "CrCl3", "space_group": "C2/m", "property": "a magnetic insulator's quasiparticle gap, and each spin's band edges", "method": {"name": "spin-polarised G₀W₀, starting from the crystal as relaxed in r²SCAN+U+rVV10 (U = 1 eV on Cr)", "program": "VASP 6.6.1; our DFT code", "settings": {"start": "r²SCAN+U"}, "as_run": ["G₀W₀ from r²SCAN+U, by VASP, on its structure and magnetic order from r²SCAN+U+rVV10, with the screening's full dependence on frequency and without spin–orbit coupling or phonons. The start has a U of 1 eV on Cr, on which the result depends. G₀W₀'s self-energy takes that term's place.", "The shifts are those of like states in self-consistent r²SCAN+U, at the edges' k-points and others near them in energy. That run has a U of 4 eV, starts from the collinear filling of the d orbitals, and tries no other."], "by_quantity": ["band gap, least direct gap: G₀W₀ from r²SCAN+U", "band gap: G₀W₀ from r²SCAN+U with spin–orbit coupling"], "spin_orbit_shift_from": {"band gap": "r²SCAN+U"}, "in_general": "One step of many-body perturbation theory corrects each spin's band edges, in the ground state's magnetic order. Multiplets and phonons are left out, as is spin–orbit coupling unless named. Against 15 magnets' measured, mostly optical gaps, G₀W₀ from r²SCAN missed by 0.35 eV on average. From HSE06 it was near for Mn²⁺, and otherwise 0.8–1.8 eV too wide. In one more, nearly gapless in r²SCAN, both were far too narrow. VASP calculates every self-energy. Our own scripts extrapolate its results in mesh and basis, carry the basis's effect from state to state by a fit, interpolate between k-points, and add spin–orbit shifts from r²SCAN+U, or else PBEsol+U.", "caveats": ["In tests on several magnets, a second GW code with other pseudopotentials gave gaps up to 0.6 eV wider or narrower, which the stated numerical error doesn't cover.", "An early structure has it in P3₂12. This is the accepted one at room temperature, in C2/m."]}, "values": {"band_gap_by_G₀W₀_from_r²SCAN+U_in_eV": 4.33, "least_direct_gap_within_one_spin_by_G₀W₀_from_r²SCAN+U_in_eV": 4.38, "splitting_of_the_conduction_edge_between_the_spins_by_G₀W₀_from_r²SCAN+U_in_eV": 0.55, "splitting_of_the_valence_edge_between_the_spins_by_G₀W₀_from_r²SCAN+U_in_eV": 1.0, "edges_in_opposite_spins_by_G₀W₀_from_r²SCAN+U": false, "band_gap_of_the_r²SCAN+U_run_from_which_G₀W₀_starts_in_eV": 2.71, "margin_from_the_conduction_edge_up_to_the_lowest_empty_d_level_by_G₀W₀_from_r²SCAN+U_in_eV": 0, "band_gap_by_G₀W₀_from_r²SCAN+U_with_spin–orbit_coupling_in_eV": 4.33, "splitting_of_the_conduction_edge_between_the_spins_by_G₀W₀_from_r²SCAN+U_with_spin–orbit_coupling_in_eV": 0.55, "margin_from_the_conduction_edge_up_to_the_lowest_empty_d_level_by_G₀W₀_from_r²SCAN+U_with_spin–orbit_coupling_in_eV": 0}, "structure": {"cell": {"a": 5.976, "b": 10.345, "c": 6.086, "beta": 108.55}, "sites": [["Cr", "4g", 0, 0.1666, 0], ["Cl", "4i", 0.2211, 0, 0.2331], ["Cl", "8j", 0.251, 0.3236, 0.2307]], "relaxed_in": "r²SCAN+U+rVV10 (U = 1 eV on Cr)", "starting_structure": "a calculated one from the Materials Project"}, "notes_on_the_results": {"notes": ["G₀W₀ from r²SCAN+U, by VASP, on its structure and magnetic order from r²SCAN+U+rVV10, with the screening's full dependence on frequency and without spin–orbit coupling or phonons. The start has a U of 1 eV on Cr, on which the result depends. G₀W₀'s self-energy takes that term's place.", "Band gap by G₀W₀: 4.33 eV, indirect, from the zone-boundary point k = (0, 1, 0) to the zone-boundary point k = (0, 1, 0.5). Both edges belong to the majority spin. The least direct gap within one spin is 4.38 eV, at the zone-boundary point k = (0, 1, 0). Other k-points, in another valley or along a flat band, lie so near an edge in energy that whether the gap is direct is too close to tell. Here k is in the reciprocal axes of the conventional cell.", "The valence top of the majority spin lies 1.00 eV above the other spin's, and the conduction bottom of the majority spin lies 0.55 eV below the other spin's. In r²SCAN+U+rVV10 the two bottoms lie 0.88 eV apart, and in r²SCAN+U they lie 0.72 eV apart.", "By their charge within the atoms' spheres, the states at the top are 43% Cr d and 40% Cl p, and those at the bottom 68% Cr d and 16% Cl p. Those at the other spin's bottom are 66% Cr d. In these runs r²SCAN+U's own gap is 2.71 eV. The electrons' permittivity ε∞, in the RPA on r²SCAN+U's orbitals, is 3.6 on the finest mesh. The quasiparticles' weights Z are 0.73 at the top and 0.72 at the bottom.", "Convergence: meshes of 3 and 8 k-points, with the screening and the empty bands cut off at 100 eV, put the two edge states 4.38 eV apart. Extrapolating the mesh changes that by +0.01 eV, and extrapolating the basis by −0.06 eV. These steps are numerical, and only their sum is G₀W₀'s gap. The basis's effect was found on a coarse mesh, with cutoffs of up to 330 eV, and carried to these states by a fit on their orbitals. The gap's numerical error is about ±0.07 eV, mostly from the basis. The error of the conduction bottoms' distance is about ±0.07 eV.", "With spin–orbit coupling and the spins along c, the gap is 4.33 eV and the two spins' conduction bottoms lie 0.55 eV apart. The shifts are those of like states in self-consistent r²SCAN+U, at the edges' k-points and others near them in energy. That run has a U of 4 eV, starts from the collinear filling of the d orbitals, and tries no other."], "on_the_method": {"caveats": ["The gap's numerical error is about ±0.07 eV, mostly from the basis.", "The error of the conduction bottoms' distance is about ±0.07 eV."], "uncertainty_of_the_calculation": {"band gap": "0.07 eV"}}}, "run_times": {"this_calculation": ["Our DFT code, r²SCAN+U+rVV10 single point with band energies (8 atoms, 240 k-points, bands at 1 k-point, spin-polarised): 12 s on 16 vCPUs (Intel Xeon)."]}}